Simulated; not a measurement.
{"formula": "CuCd2(PO4)2", "space_group": "P-1", "property": "lattice thermal conductivity", "of": {"temperature_K": 300}, "method": {"name": "the phonons' Boltzmann equation with three-phonon, four-phonon and isotope scattering but none by spins, and wave-like tunnelling between branches, on forces from r²SCAN", "program": "The DFT code, phono3py 4.13 and FourPhonon 1.3, with our own scripts for the force constants", "known_error": "In our test of r²SCAN near 300 K on 44 crystals that are bonded in three dimensions, it lay typically 13% above single crystals' measured values and 50% above polycrystals', and one in ten was off by a factor of 2. None of those was a metal or a magnet, or held hydrogen."}, "notes": ["The conductivity is a mean over directions, for the perfect lattice as it is at 0 K, whether or not that survives to this temperature.", "The force constants were fitted to the forces in 70 randomly displaced supercells, with Born charges found by perturbation theory with PBEsol+U, on the crystal as relaxed in that, with a U of 7 eV on Cu.", "The forces are those of the antiferromagnetic state that was calculated, at 0 K. Heat that the spins carry is left out, and so is their scattering of phonons. That scattering would lower the lattice's part, above all where the spins are disordered. In our test at 300 K, MnF₂, MnO and MnTe, and NiO and Fe₂O₃ with a U, came out at 0.7 to 1.4 times their measured conductivities, but Cr₂O₃ at 3.4 times.", "The strongest bonds set the cubic forces' share, which says little of a loosely held atom.", "The carriers' medians are weighted by the heat that each mode carries, and that of the free path needn't be the product of the other two. These medians follow whichever modes still carry the heat, so more scattering can raise them.", "Branches are counted from the lowest at each wavevector.", "The phonons' mesh has 693 wavevectors, and a listed mode's share of the heat is that of all its equivalent wavevectors together. The modes nearest Γ also stand for the longer waves that the mesh misses, so their shares, and those of the lowest frequencies, depend on the mesh. The four-phonon rates are sampled at random, so the lifetime and share of a mode that is scattered mostly that way can be far off.", "Tunnelling between branches is in the conductivity, and is left out of the shares of the heat and of the medians.", "An element's sites are numbered in the order in which the structure lists them.", "The heat capacity and the diffusivity too are the vibrations' alone.", "Wavevectors q are in the reciprocal axes of the conventional cell.", "The remaining notes are on the crystal's structure and ground state.", "r²SCAN can choose the wrong magnetic order, or give one to a crystal that really has none."], "caution": "The crystal's structure or ground state is in some doubt; see the notes after the results.", "structure": {"cell": {"a": 4.784, "b": 5.618, "c": 6.752, "alpha": 74.44, "beta": 86.59, "gamma": 70.13}, "sites": [["Cu", "1a", 0, 0, 0], ["Cd", "2i", 0.2964, 0.2813, 0.3096], ["P", "2i", 0.3726, 0.3171, 0.787], ["O", "2i", 0.204, 0.6028, 0.6767], ["O", "2i", 0.2301, 0.2236, 0.9929], ["O", "2i", 0.3091, 0.6941, 0.1621], ["O", "2i", 0.3801, 0.1333, 0.6519]], "relaxed_in": "r²SCAN", "starting_structure": "a measured one from the Crystallography Open Database"}, "values": {"conductivity_W_per_m_K": 3.9, "conductivity_by_axis_W_per_m_K": {"a": 4.0, "b": 4.0, "c": 3.8}, "principal_conductivities_W_per_m_K": [3.2, 4.0, 4.4], "isotopically_pure_conductivity_W_per_m_K": 3.9, "conductivity_in_100_nm_grains_W_per_m_K": 2.7, "conductivity_by_axis_within_one_100_nm_grain_W_per_m_K": {"a": 2.8, "b": 2.6, "c": 2.7}, "frequency_below_which_heat_is_carried_in_100_nm_grains_cm-1": {"50%": 60, "90%": 189}, "percent_of_heat_by_the_lowest_three_branches_in_100_nm_grains": 68, "lattice_thermal_diffusivity_mm2_per_s": 1.7, "isochoric_heat_capacity_MJ_per_m3_K": 2.26, "heat_carriers": {"median_free_path_nm": 32, "median_speed_km_per_s": 2.4, "median_lifetime_ps": 11, "percent_of_heat_capacity_that_carries_half_the_heat": 0.82}, "frequency_below_which_heat_is_carried_cm-1": {"50%": 46, "90%": 147}, "percent_of_heat_by_frequency_cm-1": {"0 to 25": 21, "25 to 50": 32, "50 to 75": 20, "75 to 100": 8, "100 to 125": 5, "125 to 150": 3, "150 to 175": 2, "175 to 200": 2, "200 to 225": 1, "over 225": 5}, "percent_of_heat_by_branch": {"1": 27, "2": 32, "3": 18, "4": 3, "5": 3, "6": 2, "7 to 39": 14}, "modes_that_carry_the_most_heat": [{"branch": 2, "at": "q = (0, 0, 1/7)", "equivalent_wavevectors": 2, "frequency_cm-1": 19, "speed_km_per_s": 2.9, "lifetime_ps": 82, "percent_of_heat": 2.6}, {"branch": 1, "at": "q = (0, 1/9, 1/7)", "equivalent_wavevectors": 2, "frequency_cm-1": 20, "speed_km_per_s": 2.8, "lifetime_ps": 88, "percent_of_heat": 2.5}, {"branch": 1, "at": "q = (0, 1/9, 0)", "equivalent_wavevectors": 2, "frequency_cm-1": 17, "speed_km_per_s": 2.5, "lifetime_ps": 100, "percent_of_heat": 2.3}, {"branch": 2, "at": "q = (0, 1/9, 0)", "equivalent_wavevectors": 2, "frequency_cm-1": 22, "speed_km_per_s": 2.9, "lifetime_ps": 71, "percent_of_heat": 2.1}, {"branch": 1, "at": "q = (0, 0, 1/7)", "equivalent_wavevectors": 2, "frequency_cm-1": 13, "speed_km_per_s": 2.2, "lifetime_ps": 100, "percent_of_heat": 2.0}, {"branch": 3, "at": "q = (0, 1/9, 0)", "equivalent_wavevectors": 2, "frequency_cm-1": 37, "speed_km_per_s": 5.2, "lifetime_ps": 20, "percent_of_heat": 1.9}, {"branch": 2, "at": "q = (1/11, 0, 0)", "equivalent_wavevectors": 2, "frequency_cm-1": 18, "speed_km_per_s": 2.7, "lifetime_ps": 74, "percent_of_heat": 1.9}, {"branch": 2, "at": "q = (1/11, 1/9, 0)", "equivalent_wavevectors": 2, "frequency_cm-1": 19, "speed_km_per_s": 2.4, "lifetime_ps": 87, "percent_of_heat": 1.8}], "heat_capacity_weighted_anharmonic_linewidth_percent_of_frequency": 2.3, "cubic_forces_at_classical_thermal_displacements_percent_of_harmonic": 14, "four_phonon_percent_of_heat_carrying_phonons_scattering": 16, "tunnelling_percent_of_conductivity": 6}, "ground_state": {"method": "r²SCAN", "program": "dft", "energy_above_hull_meV_per_atom": 0, "magnetic_order": "antiferromagnetic"}, "notes_on_the_results": {"notes": ["The direction of the lowest principal value lies 35° from the normal to a and b.", "The conductivity would be 19% higher without four-phonon scattering, and unchanged in the relaxation-time approximation.", "Our own correction for the longest sound waves, which phono3py's mesh samples poorly, gives 14% of the conductivity.", "The grains' walls are taken to scatter every phonon. The conductivity in grains includes 0.24 W/(m K) of tunnelling, which was calculated again with the walls' scattering added to the modes' widths. The values by axis within one grain include tunnelling.", "Tunnelling isn't calculated again for the mean values without four-phonon scattering and with one isotope of each element, but is held at 0.24 W/(m K).", "By the fitted force constants, the lowest optical mode at Γ is 78 cm⁻¹, with 71% of its kinetic energy on Cd and 24% on O (11% on O1 and 10% on O4); and the lowest mode of the waves that double the cell, at q = (0, 0, 1/2), is 34 cm⁻¹, with 53% of its kinetic energy on Cd, 22% on O, 15% on Cu and 11% on P. Under 40 cm⁻¹ the fit can be off by tens of cm⁻¹, and can hide a weak instability. A mode can be low because its atoms are heavy, so these shares needn't show which atom is held most loosely.", "A separate calculation of its harmonic spectrum, by frozen waves, found no imaginary mode at its own wavevectors.", "The remaining notes are on the crystal's structure and ground state.", "Without a U, the gap in r²SCAN of a compound with moments on an open d shell can be several times too narrow."]}, "run_times": {"this_property": ["Drawing of randomly displaced supercells: 3 s on 4 vCPUs (AMD EPYC).", "r²SCAN single point, 74 runs (spin-polarised): from 22 s (104 atoms, 4 k-points) to 2.0 min (130 atoms, 9 k-points) on 16 vCPUs, summing to 66 min.", "PBEsol+U single point, 3 runs (26 atoms, spin-polarised): from 7 s (30 k-points) to 26 s (140 k-points) on 16 vCPUs (AMD EPYC), summing to 41 s.", "PBEsol+U search for the lowest filling of the orbitals (26 atoms, 12 k-points, spin-polarised, light settings): 12 s on 4 vCPUs (AMD EPYC).", "PBEsol+U relaxation (26 atoms, 30 k-points, spin-polarised, 7 steps): 16 s on 16 vCPUs (AMD EPYC).", "PBEsol+U single point with band energies, 3 runs (26 atoms, 140 k-points, spin-polarised): from 29 s (bands at 30 k-points) to 41 s (bands at 77 k-points) on 16 vCPUs (AMD EPYC), summing to 1.8 min.", "PBEsol+U DFPT permittivity and Born charges with their ground state (26 atoms, 56 k-points, further k-points of its own for the field's response, spin-polarised): 67 s on 16 vCPUs (AMD EPYC).", "phono3py and FourPhonon, phonon Boltzmann transport with three-phonon scattering and randomly sampled four-phonon processes, after a fit of force constants to given forces (13 atoms, 693 three-phonon q-points): 12 min on 16 vCPUs (AMD EPYC).", "Together these used 22 vCPU-hours."]}}